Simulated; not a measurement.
{"compound": "W(C11H19N2)2(NtBu)O", "formula": "C26H47N5OW", "g_per_mol": 629.5, "ligands_with_charges_guessed_from_their_bond_lengths": {"C11H19N2": "CC(C)(C)c1cc(C(C)(C)C)[n-]n1, bound by 2 N in the start", "NtBu": "CC(C)(C)[N-2], bound by 1 N in the start", "O": "[O-2], bound by 1 O in the start"}, "crystal": "This packing is hypothetical. The start is the measured structure of Mo(C11H19N2)2(NtBu)O (at 95 K, T. Arumuganathan et al., 2012, doi:10.1021/ic201308g; COD 4327733), with its Mo replaced by W. A real crystal of the compound, if there is one, may pack or join in another way, which would probably make it less volatile. As it's used here, it's in P-1 and is made of molecules, with 2 C26H47N5OW in a primitive cell.", "method": "Plane-wave PAW DFT in VASP 6.6.1, at 520 eV, without spin–orbit coupling. rev-vdW-DF2 relaxed the crystal, with its cell and in its starting symmetry unless a mode at Γ proved clearly unstable, and the free molecule. r²SCAN-D4, r²SCAN+rVV10 and, in all but the dearest crystals, PBE0-D4 are single points on those structures. The compound is taken to stay this crystal and to evaporate whole: melting, other crystal forms, the loss of a ligand and decomposition weren't calculated, so a value doesn't show that it can be sublimed. Each molecule is in a cube that keeps it over 9 Å from its images, with a dipole correction. The crystal's k-mesh is 2×2×2 for its energies, in a primitive cell of 9.6×12.2×14.1 Å, and repeats over at least 10.5 Å for its relaxation. PBE0's exact exchange is cut off at 7 Å in both phases. No larger or smaller molecule was tried in the vapour. Its vibrations weren't calculated, so it has no vapour pressure, and the crystal's stability is untested.", "known_errors": ["In a check against measurements, rev-vdW-DF2 met our marks for enthalpies and temperatures, but missed our mark for changes between like compounds. They're mostly halides, carbonyls, cyclopentadienyls and β-diketonates, with no amide or alkoxide. Some vibrations, single points and gases' shapes were redone after its first scores.", "On 69 measured crystals the enthalpy's mean error was 13% in rev-vdW-DF2, 13% in r²SCAN-D4, 19% in r²SCAN+rVV10 and 11% in PBE0-D4, with biases of +8%, +3%, +17% and +3%. Part of that is the measurements', as two of one compound differ by 13% on average, in the 39 that have several. In rev-vdW-DF2 the change between 92 like pairs was off by 14 kJ/mol (81% of its mean size), with the right sign in 40 of the 53 changes of 10 kJ/mol or more.", "On 29, the kelvins at which a measured pressure is reached were off by 8%, 12%, 8% and 12%, in that order of methods, and the pressures by a mean 1.0, 1.6, 1.0 and 1.7 powers of ten. For the 16 metal-organics, hypothetical packings included, log10 of the calculated pressure over the measured one averaged +1.2, +1.9, +0.1 and +2.4, and 9 M(acac)3's entropies of sublimation were 12 to 20% too high, which r²SCAN+rVV10's high enthalpies offset.", "Hypothetical packings were off by 24% in 25 enthalpies and 15% in 6 temperatures, in rev-vdW-DF2. The worst temperature, ZrBr4's, was off by -44%.", "A second DFT program, our DFT code, repeated 44 early crystals' static energies on the same structures. It differed by a mean 1.5% in r²SCAN+rVV10, but was always lower in rev-vdW-DF2: by 4 to 7% for compounds with carbon, and by up to 18% for halides.", "In small crystals, 680 eV (six tested) or finer grids (five) moved the static energies by 0.6% at most. Another 3 Å on the least vacuum and the mesh's least repeat (eleven) moved them by up to 0.3%, or 2% in SbI3. A larger cell for the vibrations moved six crystals' entropies by up to 1.6%, and their lowest optical modes by up to 7%, but in 39 whose first cell had forces of over 0.04 eV/Å it moved the entropy by up to 6%, and in 17 of those a low mode by 10 to 58%. ", "For a random 30 early molecules of over 35 atoms, a longer search of the gas's shapes, from another seed, gained at most 0.6 kJ/mol (0.3% of the static energy). "], "spin": {"net_unpaired_electrons": "0", "about": "No other spin of the crystal's own molecule was calculated."}, "sublimation": [{"change": "W(C11H19N2)2(NtBu)O, crystal → W(C11H19N2)2(NtBu)O, gas", "static_energy_kJ_per_mol": {"rev-vdW-DF2": 160.5, "r²SCAN-D4": 140.6, "r²SCAN+rVV10": 165.5, "PBE0-D4": 135.7, "range": "29.8 kJ/mol, 20% of their mean size"}, "enthalpy_at_298_K_kJ_per_mol_guessed_as_2RT_less": {"rev-vdW-DF2": 155.5, "r²SCAN-D4": 135.6, "r²SCAN+rVV10": 160.5, "PBE0-D4": 130.8, "range": "29.7 kJ/mol, 20% of their mean size"}}], "parts_of_the_first_static_energy_kJ_per_mol": {"parting_the_rigid_molecules_in_rev-vdW-DF2": 173.4, "their_relaxing_in_the_gas_in_rev-vdW-DF2": -12.9, "the_D4_term_of_r²SCAN-D4": 105.0, "the_D4_term_of_PBE0-D4": 165.7}, "in_rev-vdW-DF2": {"mean_bonds_Å": {"relaxed_crystal": {"W–O": 1.747, "W–N": 2.112}, "gas": {"W–O": 1.74, "W–N": 2.091}}, "crystal": {"density_g_per_cm3": 1.482, "short_contacts_between_molecules_Å": {"C···H": 2.64, "N···H": 2.55, "H···H": 2.16}, "space_group": "P-1", "hall_symbol": "-P 1", "cell_Å_and_degrees": [9.565, 12.18, 14.077, 64.811, 73.143, 77.121], "fractional_sites": "W 0.9553 0.6549 0.6908; O 0.0903 0.6738 0.7419; N 0.0506 0.6259 0.5746; N 0.8352 0.8203 0.6348; N 0.7837 0.8229 0.7362; N 0.8857 0.4895 0.8022; N 0.7619 0.5557 0.7652; C 0.6707 0.9828 0.6184; C 0.7073 0.3705 0.8823; C 0.7670 0.9165 0.5616; C 0.6846 0.9214 0.7270; C 0.8553 0.3759 0.8736; C 0.6516 0.4853 0.8136; C 0.1418 0.6330 0.3913; C 0.2929 0.6933 0.4784; C 0.2498 0.4743 0.5452; C 0.7517 0.8312 0.4333; C 0.9617 0.9490 0.3932; C 0.7100 0.0582 0.3846; C 0.5597 0.8400 0.9200; C 0.7212 0.0081 0.8483; C 0.4765 0.0511 0.7994; C 0.8925 0.1728 0.0208; C 0.0807 0.2347 0.8465; C 0.0477 0.3378 0.9748; C 0.3947 0.5446 0.8978; C 0.4402 0.4394 0.7711; C 0.4952 0.6560 0.7020; C 0.1826 0.6078 0.4972; C 0.7972 0.9383 0.4440; C 0.6103 0.9554 0.8229; C 0.9684 0.2809 0.9289; C 0.4975 0.5310 0.7955; H 0.5989 0.0653 0.5854; H 0.6463 0.2928 0.9333; H 0.0732 0.5649 0.4026; H 0.2419 0.6279 0.3296; H 0.0817 0.7247 0.3609; H 0.2495 0.7895 0.4407; H 0.3969 0.6749 0.4248; H 0.3163 0.6788 0.5552; H 0.2834 0.4563 0.6194; H 0.3477 0.4559 0.4869; H 0.1704 0.4114 0.5638; H 0.8119 0.7442 0.4768; H 0.7760 0.8443 0.3478; H 0.6329 0.8243 0.4665; H 0.9845 0.9609 0.3082; H 0.9943 0.0287 0.3955; H 0.0299 0.8670 0.4356; H 0.5904 0.0570 0.4164; H 0.7328 0.0743 0.2985; H 0.7438 0.1361 0.3893; H 0.4782 0.8033 0.9032; H 0.5088 0.8614 0.9921; H 0.6527 0.7683 0.9373; H 0.6715 0.0278 0.9214; H 0.7546 0.0938 0.7814; H 0.8205 0.9425 0.8615; H 0.5082 0.1362 0.7310; H 0.4230 0.0743 0.8703; H 0.3946 0.0164 0.7811; H 0.8119 0.2022 0.0818; H 0.9752 0.1032 0.0608; H 0.8358 0.1290 0.9905; H 0.0259 0.1934 0.8128; H 0.1641 0.1649 0.8857; H 0.1375 0.3099 0.7793; H 0.1007 0.4172 0.9111; H 0.9707 0.3676 0.0368; H 0.1331 0.2698 0.0128; H 0.3893 0.4567 0.9678; H 0.2828 0.5801 0.8836; H 0.4327 0.6089 0.9183; H 0.5068 0.4302 0.6959; H 0.3258 0.4721 0.7621; H 0.4414 0.3481 0.8367; H 0.5348 0.7236 0.7179; H 0.3816 0.6886 0.6918; H 0.5655 0.6509 0.6263"}, "gas": {"W(C11H19N2)2(NtBu)O": {"search": "The learned potential OrbMol-v2 relaxed 64 shaken starts, with any groups turned, and no other isomer tried. DFT relaxed the shape that it has in the crystal's start, and the potential's lowest. They ended within 0.3 kJ/mol.", "ligand_atoms_at_bonding_distance": "W has 5 N and 1 O", "dipole_D": 2.84, "structure_Å": "W -0.600 0.790 -0.129; O -1.088 2.083 0.929; N -1.417 1.087 -1.665; N -1.347 -0.930 0.641; N -0.333 -0.821 1.569; N 1.376 1.212 -0.472; N 1.339 -0.109 -0.856; C -1.304 -2.833 1.758; C 3.447 0.451 -0.367; C -1.946 -2.151 0.727; C -0.289 -1.967 2.248; C 2.641 1.572 -0.144; C 2.587 -0.592 -0.785; C -2.933 0.789 -3.544; C -3.255 2.667 -1.881; C -1.275 2.685 -3.448; C -2.483 -2.695 -1.634; C -4.166 -1.494 -0.189; C -3.638 -3.912 0.235; C 1.773 -1.093 3.354; C -0.067 -2.135 4.713; C 1.356 -3.570 3.216; C 4.474 3.170 0.400; C 2.264 4.017 -0.449; C 2.428 3.020 1.856; C 3.969 -2.589 -0.224; C 3.463 -2.013 -2.618; C 1.636 -2.875 -1.122; C -2.227 1.798 -2.624; C -3.056 -2.563 -0.207; C 0.696 -2.187 3.373; C 2.957 2.941 0.407; C 2.908 -2.014 -1.179; H -1.537 -3.832 2.112; H 4.523 0.395 -0.235; H -2.195 0.154 -4.057; H -3.531 1.319 -4.302; H -3.606 0.140 -2.963; H -3.947 2.035 -1.303; H -3.843 3.263 -2.596; H -2.749 3.347 -1.180; H -0.768 3.412 -2.795; H -1.840 3.234 -4.218; H -0.509 2.069 -3.943; H -2.041 -1.746 -1.973; H -3.283 -2.977 -2.339; H -1.703 -3.471 -1.668; H -4.979 -1.783 -0.876; H -4.589 -1.384 0.822; H -3.778 -0.515 -0.505; H -2.873 -4.704 0.213; H -4.450 -4.209 -0.446; H -4.050 -3.855 1.255; H 2.319 -1.085 2.397; H 2.496 -1.268 4.167; H 1.329 -0.096 3.491; H 0.628 -2.296 5.553; H -0.846 -2.912 4.757; H -0.552 -1.156 4.845; H 0.609 -4.379 3.248; H 2.074 -3.740 4.034; H 1.897 -3.644 2.260; H 4.994 2.434 1.033; H 4.701 4.172 0.795; H 4.884 3.102 -0.620; H 2.605 3.969 -1.495; H 2.497 5.018 -0.053; H 1.171 3.889 -0.435; H 1.338 2.872 1.889; H 2.902 2.250 2.486; H 2.658 4.008 2.287; H 4.906 -2.012 -0.267; H 4.201 -3.629 -0.501; H 3.611 -2.581 0.818; H 2.721 -1.603 -3.320; H 3.709 -3.041 -2.933; H 4.377 -1.403 -2.690; H 1.195 -2.873 -0.113; H 1.876 -3.915 -1.397; H 0.874 -2.499 -1.821"}}}, "run_times": ["r²SCAN single point on a molecule, to choose its spin, in VASP (80 atoms): 58 s on 32 vCPUs (AMD EPYC).", "rev-vdW-DF2 relaxation of a crystal and its cell in VASP (160 atoms): 1,433 s on 16 vCPUs (AMD EPYC).", "single points on a crystal, up to r²SCAN+rVV10, in VASP (160 atoms): 1,755 s on 16 vCPUs (AMD EPYC).", "single points on a crystal, up to PBE0, in VASP (160 atoms): 8,557 s on 32 vCPUs (AMD EPYC).", "rev-vdW-DF2 single point on a molecule in its crystal's shape, in VASP (80 atoms): 166 s on 32 vCPUs (AMD EPYC).", "a search of a molecule's shapes, with the learned potential OrbMol-v2 (80 atoms): 807 s on 8 vCPUs (AMD EPYC).", "rev-vdW-DF2 relaxation of a molecule in VASP, 2 runs (80 atoms): 1,121 to 2,520 s each on 32 vCPUs (AMD EPYC, Intel Xeon).", "single points on a molecule, up to r²SCAN+rVV10, in VASP (80 atoms): 592 s on 32 vCPUs (AMD EPYC).", "single points on a molecule, up to PBE0, in VASP (80 atoms): 504 s on 32 vCPUs (AMD EPYC)."]}